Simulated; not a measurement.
{"film": "hydrogenated amorphous carbon (a-C:H) with 36% H", "guest": "Mn", "charge": "+1", "method": "Plane-wave PAW DFT in our DFT code, at Γ, in fixed periodic cells with one added atom of the guest. Many starts were proposed by a learned potential, and r²SCAN found every structure here, with a cutoff of 330 eV, coarse grids and a held total spin. Energies are single points at those structures, with a free spin and the program's search for lower electronic states, in r²SCAN, r²SCAN+rVV10 and PBEsol at 570 eV, and in HSE06 and DD-PBE0 at 510 eV. (The cutoffs are smooth, and the program's warnings quote their upper ends, 10% higher.) Another method may prefer another site, spin or path than r²SCAN's. DD-PBE0 is PBE0 with 1/ε∞ of exact exchange, here 0.27. A full shell with a wide gap was tested for a magnetic state only in r²SCAN. There is no spin–orbit coupling, and no thermal or zero-point term. A cell's highest filled and lowest empty Kohn–Sham levels are given where they lie at the guest, shifted for its images, which can put them outside the gap.", "cells": "The film is modelled by 5 periodic cells, with no surface, which were chosen from 12 for a low energy and a wide gap. Each was built from chosen groups, with no dangling bond, by Wooten, Winer and Weaire's bond switching on our own rough springs, at a chosen 1.75 g/cm³, so its chemistry is assumed, and a deposited film has more defects. The learned potential PET-MAD-S 1.6 then relaxed each, with or without a brief anneal, and kept whichever of 20 or more local disturbances lowered it, and r²SCAN+rVV10 relaxed it to zero stress. This record uses 2 of them.", "check_against_measurements": "This film and charge haven't been checked. In the method's main check, which it missed, singly charged ions' barriers in SiO₂ and As₂Se₃ were about a quarter too low. Six looser comparisons were from 56% too low to 31% too high, and four disputed or doubtful measurements were missed by factors of 2 to 9.", "known_errors": "Cells' barriers scatter by a median 21% of their mean. A missed chain leaves a barrier too high, and a missed site too low. Searched twice as hard from another seed, 11 barriers under 2.8 eV moved by a mean of 7% (37% at worst). Higher ones are usually too high: 11 moved by a mean of 12% (39% at worst), mostly downwards. The RPA, at r²SCAN's structures, differed from 113 full shells' barriers by a mean of 4%, and VASP's r²SCAN from 14 barriers by 1%. In cells four times as large, 9 barriers at charge +1 moved by a mean of 1.4%, and 3 other saddles weren't found again. Real films have rarer and deeper traps, and other defects, than a few small cells do.", "film_alone": {"atoms_in_a_cell": {"C": 96, "H": 54}, "density_g_per_cm3": 1.75, "r²SCAN_permittivity_at_Γ_as_a_median_of_three_cells": {"static": 3.82, "optical": 3.73}, "gap_at_Γ_eV": {"r²SCAN": 2.42, "r²SCAN+rVV10": 2.41, "PBEsol": 2.22, "HSE06": 3.15, "DD-PBE0": 4.03}}, "definitions": "A cell's barrier is the highest top on the lowest chain of hops found that takes the guest from its lowest site to a site at least 10 Å away, and counts from the lowest site. The search, in r²SCAN, pulled the guest from the low sites in many directions, ran elastic bands between some of them, converged the saddles that mattered, and relaxed to both sides of each. The other methods were run only at the first site and r²SCAN's one or two highest tops, so they can miss their own highest. It's that atom's own barrier, with no field and no other defect. The charge is the whole cell's, and the barrier has no correction for its images. The film's strain energy is that of its atoms as they stand, with the guest taken away, over the untouched film. Its lasting change compares the last site with the first, each emptied and relaxed. Two of the film's atoms count as bonded up to 0.33 Å over their covalent radii's sum, unless both are Si, Ge, B or P and they share two or more N, O or C neighbours. A bond is listed as broken or made only if their distance also changes by over 0.5 Å, and a metal's contacts with metals, Si or Ge aren't listed.", "this_charge's_mean_energy_over_the_stablest_at_mid-gap_eV": {"r²SCAN": 0.75, "HSE06": 0.92}, "methods_spread_percent_of_r²SCAN's": 9, "methods_agree_on_the_cells'_order": true, "rates": {"about": "log₁₀ of the rate a second of such a move, from each method's mean barrier, with an assumed prefactor of 10¹³ a second, no field, and the film and the charge unchanged. An error of 0.2 eV is 1.5 powers of ten at 400 °C.", "100 °C": {"r²SCAN": -18.5, "r²SCAN+rVV10": -18.6, "PBEsol": -20.8, "HSE06": -20.9, "DD-PBE0": -21.2, "r²SCAN's_slowest_and_fastest_cells": [-19.7, -17.2]}, "400 °C": {"r²SCAN": -4.4, "r²SCAN+rVV10": -4.5, "PBEsol": -5.7, "HSE06": -5.8, "DD-PBE0": -5.9, "r²SCAN's_slowest_and_fastest_cells": [-5.1, -3.7]}}, "by_cell": {"cell 1": {"search": "212 pulls and 13 bands met 55 sites and 24 converged saddles, in 8,945 force calls, of which the last 3,988 gained little or nothing.", "r²SCAN": {"lowest_site": {"film's_bonds_changed": "none", "neighbours_Å": "C 2.09, C 2.13, C 2.20, C 2.64", "guest's_Bader_charge_e": 1.08, "cell's_moment_μB": 4.0, "guest's_Hirshfeld_moment_μB": 3.99, "film's_strain_energy_eV": 0.49}, "highest_top": {"distance_from_the_lowest_site_Å": 9.1, "film's_bonds_changed_since_then": "none", "neighbours_Å": "H 2.08, C 2.15, C 2.17, C 2.25, C 2.32", "guest's_Bader_charge_e": 1.03, "cell's_moment_μB": 4.0, "guest's_Hirshfeld_moment_μB": 4.07, "highest_filled_level": {"over_the_film's_valence_edge_eV": -0.74, "share_on_the_guest": 0.45}, "lowest_empty_level": {"over_the_film's_valence_edge_eV": -0.05, "share_on_the_guest": 0.44}, "film's_strain_energy_eV": 0.61}, "hops": [{"top_eV": 1.12, "next_site_eV": 0.84, "guest_moves_Å": 2.4, "film's_largest_move_Å": 0.5}, {"top_eV": 2.04, "neighbours_at_the_top_Å": "H 1.93, H 1.94, C 2.07, C 2.38", "next_site_eV": 0.53, "neighbours_there_Å": "C 2.03, C 2.16, C 2.18, H 2.18, C 2.19, C 2.21", "guest_moves_Å": 3.4, "film's_largest_move_Å": 0.8}, {"top_eV": 2.04, "neighbours_at_the_top_Å": "H 1.92, H 2.09, C 2.27", "next_site_eV": 1.67, "neighbours_there_Å": "C 2.01, H 2.02, H 2.15, C 2.31", "guest_moves_Å": 2.2, "film's_largest_move_Å": 1.8, "lesser_sites_passed": 2}, {"top_eV": 2.21, "neighbours_at_the_top_Å": "C 2.02, H 2.12, H 2.22, C 2.31", "next_site_eV": 0.17, "neighbours_there_Å": "C 2.04, C 2.12, H 2.24, C 2.25, C 2.31, C 2.46", "guest_moves_Å": 3.3, "film's_largest_move_Å": 1.8, "lesser_sites_passed": 1}, {"top_eV": 2.18, "neighbours_at_the_top_Å": "H 1.91, H 1.93, C 2.10, C 2.13, C 2.16, C 2.32", "next_site_eV": 1.58, "neighbours_there_Å": "H 1.96, C 2.00, H 2.01, H 2.01, C 2.05, C 2.47", "guest_moves_Å": 0.9, "film's_largest_move_Å": 1.9}, {"top_eV": 2.23, "neighbours_at_the_top_Å": "H 2.08, C 2.15, C 2.17, C 2.25, C 2.32", "next_site_eV": 0.58, "neighbours_there_Å": "C 2.05, C 2.05, C 2.23, H 2.27", "guest_moves_Å": 3.4, "film's_largest_move_Å": 0.6}], "film's_bonds_changed_at_the_end": "none", "lasting_change_in_the_film_eV": 0.0}}}, "doubts": ["Some of these results are doubtful; see the notes after them."], "notes_on_the_results": {"doubts": ["In cell 2 the guest leaves the film damaged, so a lower way probably exists, which may be a collective one."]}, "run_times": ["further relaxations at one charge, in r²SCAN at the searches' cutoff, in our DFT code, 2 runs (151 atoms): 134 to 140 s each on one H100.", "a stretch of the search for hops, in r²SCAN at the searches' cutoff, in our DFT code, 4 runs (151 atoms): 612 to 1,607 s each on one H100.", "bands that could complete a lower chain, in r²SCAN at the searches' cutoff, in our DFT code, 3 runs (151 atoms): 67 to 103 s each on one H100.", "single points in r²SCAN, with the search for lower states, in our DFT code, 7 runs (150 to 151 atoms): 133 to 457 s each on 8 vCPUs (AMD EPYC 9755).", "single points in r²SCAN, then r²SCAN+rVV10, then PBEsol, with the search for lower states, in our DFT code, 6 runs (151 atoms): 125 to 253 s each on 8 vCPUs (AMD EPYC 9755).", "single points in HSE06, then DD-PBE0, with the search for lower states, in our DFT code, 6 runs (151 atoms): 24 to 33 s each on one H100.", "relaxations of the film with the guest taken out, in r²SCAN at the searches' cutoff, in our DFT code, 2 runs (150 atoms): 126 to 180 s each on 4 vCPUs (AMD EPYC 9755).", "searches for saddles and their ends with a learned potential, and not DFT, 2 runs (151 atoms): 206 to 315 s each on one shared H100.", "saddles from proposed paths, in r²SCAN at the searches' cutoff, in our DFT code (151 atoms): 239 s on one H100."]}